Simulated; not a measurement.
{"fragment": "SiH3SiH2", "formula": "Si2H5", "covered_by": "acac*, 3 in the cell, or 1.8 a nm²", "abbreviations": {"acac": "acetylacetonate, C5H7O2"}, "face": "Mo(321)", "about": "Part of a network of reactions for the thermal atomic layer deposition of Mo on itself. The slab was cut from the crystal at rev-vdW-DF2's lattice (a = 3.149 Å), and is 8.2 Å thick, with its lowest 45% of atoms held. It has narrow (110) terraces, between close-packed steps. In rev-vdW-DF2's tests of this slab with Cl, CO and an adatom, a finer k-mesh than the energies' moved an energy of adsorption by up to 0.02 eV (0.9%), a wider cell (where the site was the same) by 0.010 eV (0.5%), and more held layers by 0.007 eV (0.4%), where the percentages are of those energies' mean size.", "method": "Plane-wave PAW DFT in our DFT code. rev-vdW-DF2 made the structures and vibrations, from starts that learned potentials proposed, and r²SCAN+rVV10, optB88-vdW and RPBE are single points on those structures. optB88-vdW is close kin to rev-vdW-DF2, so their agreement shows little. RPBE has no dispersion, so it binds large fragments too weakly, to the slab and to each other. A star marks what is adsorbed. Energies are electronic, with no zero-point energy unless they say so. PET-MAD ran with D3 dispersion. The slab is Mo99, with its lowest 45 atoms held, in a cell of 1.67 nm² by 27.5 Å, with a dipole correction. Its k-mesh is 2×2 shifted for structures and 2×2 shifted for energies, which are extrapolated from a Gaussian smearing of 0.2 eV. Each energy had a search for lower electronic states. rev-vdW-DF2's also tested for a magnet, and the other methods have spin only where it found one. In a bond or a structure the slab's atoms are marked (s) and the layer's (l), and z is from the slab's highest atom under the layer alone. Atoms count as bonded within 1.22 times the sum of their covalent radii plus 0.1 Å, and hollows of different stacking aren't told apart. Wavenumbers are with the slab held still, so by the reduced mass the stretch of a bond to one of its atoms is too low, by up to about half where that atom is much the lighter. The layer is held still too, so the stretch of a heavy atom's bond to one of its light atoms can be several times too low. The layer's copies are spectators, and whatever the equation names is added to them. Every structure has that same count, which stay whole on the slab but are arranged anew, and its energy is taken against the layer alone, as its own search arranged it, which needn't be the lowest way. What is added can squeeze the spectators into the rest of a small cell, which can cost more than on a wide face at this coverage. Only a metal atom that is added, bare or in a complex, may bond to spectators, and not if one of its ligands is their like. Any other bond to one counts as another species, and so as another step. Whether such a layer would form, or last at a process's temperature, isn't tested here.", "the_layer_alone_in_rev-vdW-DF2": {"copies_by_their_bonds": {"C to 1 Mo; C to 2 Mo (×2); O to 2 Mo (×2)": 2, "O to 2 Mo (×2)": 1}}, "known_errors": ["Against 9 binding energies of H, O and small molecules on Ru, Rh and Ir, derived from measurements, the mean absolute error was 0.33 eV (29% of the mean size) in rev-vdW-DF2, 0.49 (43%) in r²SCAN+rVV10, 0.33 (29%) in optB88-vdW and 0.29 (25%) in RPBE. In rev-vdW-DF2, all of them were too strong. RPBE's error is mostly that of NH₃ and two alkanes, which it binds too weakly or not at all. In rev-vdW-DF2, 7 differences between them of over 0.2 eV (0.61 on average) were 25% off, and 100% had the right sign. So rev-vdW-DF2 missed our pass mark (0.2 eV and 25%, with differences under 50% off and 85% right in sign). Trends between faces are barely tested. No measured case had a halogen, a precursor or a large ligand, or was on Mo or a compound.", "That check is of clean faces. Among spectators only two values were checked, water's binding among O on Ru and CO's barrier to burning among O on Rh (with 0.44 of a layer, against the measured 0.5), and the mean absolute error was 0.18 eV (20% of the mean size) in rev-vdW-DF2, 0.33 (37%) in r²SCAN+rVV10, 0.18 (21%) in optB88-vdW and 0.27 (30%) in RPBE. These are too few for a pass.", "A lower arrangement may exist. A fragment that is no step's reactant has seldom had such a start.", "Of 161 random states and tops on covered faces, a search twice as long from another seed found one lower by over 0.1 eV for 29 (18%), by 1.12 eV at most, and only a higher one for 25. It found one for 1 of the 2 that had none.", "In 14 random cases with no spin in the narrower cells, VASP's r²SCAN+rVV10 gave the saddles' heights over their two ends within 0.008 eV of this program's on average (1.0% of their mean size), and 0.04 eV at worst."], "search": "The learned potential PET-MAD relaxed 65 starts, and then 32 changes to the lowest. Some were set aside, as it broke up (31 starts); a spectator broke up (2 starts); it bonded to a spectator (1 start). Another learned potential relaxed the lowest again. DFT relaxed 4 of the proposed structures.", "reaction": "2 SiH4(g) → SiH3SiH2* + 1.5 H2(g)", "its_energy_eV": {"covered": {"rev-vdW-DF2": -2.41, "r²SCAN+rVV10": -2.68, "optB88-vdW": -2.16, "RPBE": -1.04, "range": "1.64 eV, 79% of their mean size (0.52 eV without RPBE)", "signs": "agree"}}, "in_rev-vdW-DF2": {"bonded": "Si to 2 Mo; H to 1 Mo (×4); Si to 3 Mo", "bonded_on_the_clean_face": "Si to 3 Mo (×2); H to 1 Mo (×3)", "bonds_to_the_slab_Å": {"Si1–Mo(s)": [2.5, 2.62], "H2–Mo(s)": [1.85], "H3–Mo(s)": [1.92], "Si4–Mo(s)": [2.48, 2.57, 2.59], "H5–Mo(s)": [1.87], "H7–Mo(s)": [1.85]}, "own_bonds_Å": {"Si1–H2": 1.73, "Si1–H3": 1.66, "Si1–Si4": 2.92, "Si4–H5": 1.71, "Si4–H6": 1.5, "Si4–H7": 1.72}, "bader_charge_e": -1.0, "bader_charges_e": {"Si1": 0.57, "H2": -0.51, "H3": -0.55, "Si4": 1.19, "H5": -0.54, "H6": -0.63, "H7": -0.53}, "work_function_eV": {"the_layer_alone": 3.55, "with_it": 3.79}, "wavenumbers_cm-1": "82 131 192 209 254 327 360 434 522 555 577 619 970 1031 1077 1092 1342 1395 1402 1466 2068", "to_the_nearest_spectators_Å": ["H3–H(l) 2.71", "Si4–H(l) 2.73", "Si4–C(l) 4.14"]}, "notes": ["Some of the clean face's values are from a cell of another width."], "doubts": ["Some of these results are doubtful; see the notes after them."], "notes_on_the_results": {"doubts": ["In rev-vdW-DF2 1 of 4 starts of SiH3SiH2* didn't stay as they were. The lowest of those became SiH3SiH* + H*, 0.09 eV below the given state, which may be short-lived.", "In rev-vdW-DF2 4 of 6 starts of SiH3SiH2* on the clean face didn't stay as they were. The lowest of those became 2 SiH2* + H*, 0.03 eV below the given state, which may be short-lived."]}, "run_times": ["a search for a fragment's layers with the learned potential PET-MAD (225 atoms): 10,186 s on 16 vCPUs (AMD EPYC).", "anneals by molecular dynamics, and relaxations with a learned potential, and not DFT (141 atoms): 88 s on one shared H100.", "relaxations with a learned potential, and not DFT, 2 runs (141 to 148 atoms): 3 s each on one shared H100.", "rev-vdW-DF2 relaxation of a slab in our DFT code, 8 runs (141 to 148 atoms): 270 to 999 s each on 16 vCPUs (AMD EPYC, Intel Xeon).", "rev-vdW-DF2 single point on a slab in our DFT code, with a search for lower electronic states, 4 runs (141 to 148 atoms): 96 to 854 s each on 16 vCPUs (AMD EPYC, Intel Xeon).", "a search for a fragment's poses with the learned potential PET-MAD (106 atoms): 307 s on 16 vCPUs (Intel Xeon).", "a search for a fragment's poses among spectators with the learned potential PET-MAD (148 atoms): 1,012 s on 16 vCPUs (Intel Xeon).", "r²SCAN+rVV10 single point on a slab in our DFT code, with a search for lower electronic states, 2 runs (141 to 148 atoms): 347 to 452 s each on 16 vCPUs (AMD EPYC, Intel Xeon).", "optB88-vdW single point on a slab in our DFT code, with a search for lower electronic states, 2 runs (141 to 148 atoms): 133 to 267 s each on 16 vCPUs (AMD EPYC, Intel Xeon).", "RPBE single point on a slab in our DFT code, with a search for lower electronic states, 2 runs (141 to 148 atoms): 74 to 219 s each on 16 vCPUs (AMD EPYC, Intel Xeon).", "rev-vdW-DF2 force constants of an adsorbate by finite differences in our DFT code, 2 runs (148 atoms): 663 to 766 s each on 16 vCPUs (AMD EPYC)."]}